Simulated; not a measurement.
{"series": "A molecule breaks one of a surface atom's bonds (the etchant: HF; the proton's relay: H₂O; the surface: β-Si₃N₄(0001) with 6.0 OH and 6.0 NH per nm²; the site: 1; the bond: to *NH (a back bond); the atom's bonds to the solid: 3)", "what_changes": "the atom's end groups", "about": "These values are gathered from the members' own records, and the series may have further members that aren't given here. A pair of members is compared in the methods that have both. The methods disagree on it if two put it in opposite orders, each by more than any stated margin, and it's otherwise too close to tell if one is within that margin. Signs are counted likewise. A percentage is null where the mean size is within the margin. Agreement between methods doesn't show that they're right.", "quantities": [{"quantity": "the barrier from the lowest earlier minimum on the surface to the saddle, in eV"}, {"quantity": "the largest rise on the whole way from the reactants to the products, any desorption included, in eV"}, {"quantity": "the saddle's energy from the gas, in eV"}, {"quantity": "the adsorption energy, in eV", "methods_and_checks": ["Plane-wave PAW DFT on slabs in VASP 6.6.1, with no zero-point terms. A learned potential proposed the structures, r²SCAN+rVV10 converged them, and any other method is a single point on those. Where 17 saddles from the same search were set against experiments, mostly for small molecules on silicon and metals, r²SCAN+rVV10's energy from the gas was off by 0.38 eV on average (70% of their mean size), and too low in 16. Against seven measured activation energies of eliminations from silanes, halodisilanes and germanes in the gas, r²SCAN+rVV10 with zero-point terms was off by 0.18 eV on average (8%), and missed our mark on the changes between like reactions (0.28 eV off, or about 100% of their mean size). On those molecules ωB97M-V (7%) and CCSD(T) (5%) met our marks. The highest step of one atom's removal didn't predict the measured activation energies of eight whole etches of Si and SiO₂, and missed our mark. Three of those, all by halogens or their atoms, had a stage for which no path to a stable product was found, and the other five were off by 0.8 eV on average (about 80%). These checks, and any counts of repeated searches, are from calculations in our DFT code, another code. The quickest 26 of 28 steps that were searched afresh in both codes had the same sort of outcome, though in one a search found only a part of the path. Their r²SCAN+rVV10 barriers and other energies differed by a mean 0.018 eV (under 2%), and by at most 0.05 eV but for two reaction energies (0.13 and 0.28 eV), whose searches probably found different products. The other 2 weren't compared. RPBE has no dispersion term, so can put a state that dispersion binds, as it does a large adsorbed molecule, far too high. The methods' agreement is therefore also counted without it. A value “on a cluster” is a hybrid's on the slab, corrected to the named method on a cluster that is cut from it, and so isn't independent of that hybrid's."], "agreement": {"margin": 0.03, "all methods but CCSD(T) on a cluster and RPBE and ωB97M-V on a cluster": {"on_each_pair's_order": {"agree": 1, "disagree": 0}}, "all methods": {"on_each_pair's_order": {"agree": 0, "disagree": 1}}, "HSE06-D3(BJ) against r²SCAN+rVV10": {"on_each_pair's_order": {"agree": 1, "disagree": 0}, "mean_difference": 0.11, "mean_absolute_difference_as_percent_of_the_mean_size": 8.8}, "rev-vdW-DF2 against r²SCAN+rVV10": {"on_each_pair's_order": {"agree": 1, "disagree": 0}, "mean_difference": 0.105, "mean_absolute_difference_as_percent_of_the_mean_size": 8.4}, "CCSD(T) on a cluster against r²SCAN+rVV10": {"on_each_pair's_order": {"agree": 1, "disagree": 0}, "mean_difference": 0.185, "mean_absolute_difference_as_percent_of_the_mean_size": 14.7}, "RPBE against r²SCAN+rVV10": {"on_each_pair's_order": {"agree": 0, "disagree": 1}, "mean_difference": 0.69, "mean_absolute_difference_as_percent_of_the_mean_size": 55.0}, "ωB97M-V on a cluster against r²SCAN+rVV10": {"on_each_pair's_order": {"agree": 1, "disagree": 0}, "mean_difference": 0.14, "mean_absolute_difference_as_percent_of_the_mean_size": 11.2}}}, {"quantity": "the reaction energy, in eV", "methods_and_checks": ["Plane-wave PAW DFT on slabs in VASP 6.6.1, with no zero-point terms. A learned potential proposed the structures, r²SCAN+rVV10 converged them, and any other method is a single point on those. Where 17 saddles from the same search were set against experiments, mostly for small molecules on silicon and metals, r²SCAN+rVV10's energy from the gas was off by 0.38 eV on average (70% of their mean size), and too low in 16. Against seven measured activation energies of eliminations from silanes, halodisilanes and germanes in the gas, r²SCAN+rVV10 with zero-point terms was off by 0.18 eV on average (8%), and missed our mark on the changes between like reactions (0.28 eV off, or about 100% of their mean size). On those molecules ωB97M-V (7%) and CCSD(T) (5%) met our marks. The highest step of one atom's removal didn't predict the measured activation energies of eight whole etches of Si and SiO₂, and missed our mark. Three of those, all by halogens or their atoms, had a stage for which no path to a stable product was found, and the other five were off by 0.8 eV on average (about 80%). These checks, and any counts of repeated searches, are from calculations in our DFT code, another code. The quickest 26 of 28 steps that were searched afresh in both codes had the same sort of outcome, though in one a search found only a part of the path. Their r²SCAN+rVV10 barriers and other energies differed by a mean 0.018 eV (under 2%), and by at most 0.05 eV but for two reaction energies (0.13 and 0.28 eV), whose searches probably found different products. The other 2 weren't compared. RPBE has no dispersion term, so can put a state that dispersion binds, as it does a large adsorbed molecule, far too high. The methods' agreement is therefore also counted without it. A value “on a cluster” is a hybrid's on the slab, corrected to the named method on a cluster that is cut from it, and so isn't independent of that hybrid's."], "agreement": {"margin": 0.03, "all methods but RPBE and CCSD(T) on a cluster and ωB97M-V on a cluster": {"on_each_pair's_order": {"agree": 0, "disagree": 0, "too_close_to_tell": 1}}, "all methods": {"on_each_pair's_order": {"agree": 0, "disagree": 0, "too_close_to_tell": 1}}, "HSE06-D3(BJ) against r²SCAN+rVV10": {"on_each_pair's_order": {"agree": 0, "disagree": 0, "too_close_to_tell": 1}, "mean_difference": 0.175, "mean_absolute_difference_as_percent_of_the_mean_size": 83.3}, "rev-vdW-DF2 against r²SCAN+rVV10": {"on_each_pair's_order": {"agree": 0, "disagree": 0, "too_close_to_tell": 1}, "mean_difference": 0.085, "mean_absolute_difference_as_percent_of_the_mean_size": 40.5}, "RPBE against r²SCAN+rVV10": {"on_each_pair's_order": {"agree": 0, "disagree": 0, "too_close_to_tell": 1}, "mean_difference": 0.62, "mean_absolute_difference_as_percent_of_the_mean_size": 295.2}}}]}